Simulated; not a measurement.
{"formula": "BaCoRhP2", "space_group": "I-4m2", "property": "magnetocrystalline anisotropy and orbital moments", "method": {"name": "r²SCAN with spin–orbit coupling, in the projected form, by second variation, summed by tetrahedra", "program": "dft", "known_error": "On 20 ferromagnetic metals in our tests, given their measured structures and orders, it had the measured easy direction for 16 and the anisotropy constant within a factor of two for 10, but another order can reverse its sign. r²SCAN has no unique form for spins that can tilt. On 60 random magnets with small cells, in the DFT code but with smearing, older PAW data and coarser k-meshes, the spin–orbit part in its multicollinear form, which we trust less, differed from the projected form's by a median of 21%, and had the other sign for 6. In the projected form, second variation came within 10% of self-consistent runs for 56 of the 58 of those that had both."}, "notes": ["In the calculated order, spins are opposed in all of the Co–Co pairs at 3.92 Å and in none at 5.55 Å. The real crystal's pattern can be another.", "The anisotropy is for 0 K, and includes the dipolar energy. We haven't tested the orbital moments against measurements.", "The remaining notes are on the crystal's structure and ground state.", "r²SCAN puts the magnetic metals Cr, Fe and Co too low in energy beside many of their compounds, so one that has been made can seem unstable, most of all where that element is among its competing phases.", "r²SCAN can give a metal moments that are too large, or that the real one lacks, and can choose the wrong order."], "structure": {"cell": {"a": 3.922, "c": 12.451}, "sites": [["Ba", "2a", 0, 0, 0], ["Co", "2c", 0, 0.5, 0.25], ["Rh", "2d", 0, 0.5, 0.75], ["P", "4e", 0, 0, 0.3442]], "relaxed_in": "r²SCAN", "starting_structure": "a calculated one from the Alexandria database"}, "values": {"anisotropy_constant_MJ_per_m3": -0.23, "anisotropy_energy_meV_per_magnetic_atom": -0.14, "easy_plane_at_right_angles_to": "c", "direction_is_clear_of_the_k_point_error": true, "orbital_moments_μB": {"spins along c": {"Co": 0.028}, "spins along [110]": {"Co": 0.04}}}, "ground_state": {"method": "r²SCAN", "program": "dft", "energy_above_hull_meV_per_atom": 18, "magnetic_order": "antiferromagnetic"}, "notes_on_the_results": {"notes": ["Spin–orbit coupling is added to the collinear state by second variation. In r²SCAN the spin moments within atomic spheres are Co ±1.14 μB.", "The spins lie in the plane at right angles to c. Along c they cost 0.140 meV per magnetic atom more, so K = −0.234 MJ/m³, to within about 0.008 from the k-points and how they are summed. The order has less symmetry than the crystal, and this is for the domain whose spins are reversed by the shortest step along [1 −1 1] and kept by that along [111].", "In meV per magnetic atom, the energy along [110] less that along c is made of −0.135 from spin–orbit coupling in second variation with smearing, −0.006 from removing the smearing and +0.001 from the dipolar fields between the atoms (without a sample's shape). Half the change in each element's spin–orbit energy is Ba −0.023, Co −0.171, Rh +0.057, P +0.001. That splits what two elements cause together equally between them, and would add up to the first part if second order were exact.", "Orbital moments are means over a site's atoms, projected on orthogonalised (Löwdin) atomic orbitals, in second variation, and positive where parallel to the atom's spin.", "The dipolar part is summed over the spin density of the run without spin–orbit coupling. It leaves out each atom's field on itself, taking an atom to be all the points that lie nearest to it.", "In its projected form, r²SCAN sees the spin density only along the direction that is being tested, so a tilt of the spins away from that direction has no exchange field.", "The finest k-mesh has 2,048 points. The directions' energies are summed on it by tetrahedra, which have no smearing but converge more slowly with the k-mesh. The density, the spin and orbital moments and the elements' shares have a Gaussian smearing of 0.1 eV. The PAW data and the cutoff, of 561 eV, are the defaults of the DFT code."]}, "run_times": {"this_property": ["r²SCAN single point (10 atoms, 256 k-points, spin-polarised): 1.8 min on 4 vCPUs (Intel Xeon).", "NumPy and SciPy, dipolar sum over the spin density: 12 s on 4 vCPUs (Intel Xeon).", "r²SCAN single point with force-theorem magnetic anisotropy, continued from the converged state, 2 runs (10 atoms, 256 k-points, spin-polarised): 5.2 min and 18 min (2,048-point k-mesh for the non-self-consistent bands) on 4 vCPUs (Intel Xeon).", "Together these used 99 vCPU-minutes."]}}